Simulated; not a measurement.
{"formula": "V2O5", "space_group": "P2_1/c", "property": "dielectric response", "method": {"name": "r²SCAN perturbation theory for the field, and r²SCAN+rVV10 finite displacements for the vibrations, at 0 K", "program": "dft", "known_error": "In our tests against measurements, in r²SCAN, electronic permittivities under 5, in transition metals' compounds, were typically 10% off (4 crystals), and static ones under 20 were 4% off (85, mostly measured at room temperature)."}, "notes": ["The indices and the reflectance, at normal incidence, hold well below the gap and above the vibrations, and the polarisability is by Clausius and Mossotti's relation. A single permittivity is a mean over directions, and the single index and the reflectance follow from the mean electronic permittivity. The principal indices are listed lowest first, and the birefringence is their spread.", "Tensors have x along a and y in the plane of a and b, and a Born tensor is that of the atom at its site's listed position, with a row for each direction of the field. An element's sites are numbered in the structure's order.", "The listed frequencies are harmonic, at Γ and transverse, with each degenerate set given once. Stability away from Γ wasn't calculated.", "The remaining notes are on the crystal's structure and ground state.", "In our tests on thirteen oxides of pentavalent V, the gap in r²SCAN was from 13% narrower than the measured one to 30% wider, and more often wider."], "caution": "The crystal's structure or ground state is in some doubt; see the notes after the results.", "values": {"static_permittivity": 9.28, "electronic_permittivity": 4.37, "ionic_permittivity": 4.91, "refractive_index": 2.09, "principal_refractive_indices": [1.9, 2.124, 2.235], "birefringence": 0.336, "reflectance_below_the_gap": 0.125, "electronic_polarisability_Å3_per_formula_unit": 12.4, "static_permittivity_tensor": [[8.68, 0, 4.1], [0, 10.1, 0], [4.1, 0, 9.09]], "electronic_permittivity_tensor": [[4.28, 0, 0.69], [0, 4.51, 0], [0.69, 0, 4.32]], "born_charges_e": [{"site": "V", "mean": 5.07, "tensor": [[4.86, 0.63, 1.21], [-1.05, 5.32, 0.43], [1.23, 0.53, 5.04]]}, {"site": "O1", "mean": -2.82, "tensor": [[-2.16, -0.24, -3.13], [0.13, -0.69, -0.04], [-2.46, -0.73, -5.59]]}, {"site": "O2", "mean": -1.17, "tensor": [[-1.36, 0.46, 0.76], [0.23, -0.68, -0.22], [0.75, -0.39, -1.48]]}, {"site": "O3", "mean": -2.49, "tensor": [[-2.42, 2.33, -0.4], [2.54, -4.29, 0.57], [-0.75, 0.93, -0.77]]}], "infrared_active_frequencies_cm-1": [52, 74, 84, 141, 188, 202, 232, 254, 308, 318, 324, 340, 349, 485, 583, 654, 662, 933, 937, 1037, 1060], "permittivity_that_each_adds": [0.02, 0.14, 0.02, 0.0, 0.0, 0.01, 0.04, 0.09, 0.08, 0.02, 0.13, 0.0, 0.03, 0.06, 0.11, 2.22, 1.61, 0.0, 0.24, 0.06, 0.01], "other_optical_frequencies_cm-1": [68, 79, 114, 205, 211, 234, 257, 266, 283, 345, 398, 462, 560, 596, 677, 907, 1053, 1064], "highest_polar_longitudinal_frequency_cm-1": 1094}, "measured": ["Measured on V2O5 (Pmmn): electronic permittivity 4.", "Measured on V2O5 (layered V2O5 (PDF 41-1426), Pmmn): highest zone-centre phonon 996 cm⁻¹ (powder, operando Raman spectroscopy).", "Measured on V2O5 (Pmmn): highest zone-centre phonon 992 cm⁻¹ (Raman spectroscopy).", "Measured on V2O5 (Pmmn): refractive index 2.42.", "Measured on V2O5 (Pmmn): static permittivity 13.84.", "Measured on V2O5 (Pmmn): static permittivity 14.", "Measured on V2O5 (Pmmn): static permittivity 13.8."], "structure": {"cell": {"a": 5.078, "b": 5.363, "c": 7.907, "beta": 114.57}, "sites": [["V", "4e", 0.2901, 0.0352, 0.219], ["O", "2a", 0, 0, 0], ["O", "4e", 0.1864, 0.5587, 0.8712], ["O", "4e", 0.4305, 0.1573, 0.7801]], "relaxed_in": "r²SCAN+rVV10", "starting_structure": "a calculated one from the Alexandria database"}, "ground_state": {"method": "r²SCAN+rVV10", "program": "dft", "energy_above_hull_meV_per_atom": 63, "magnetic_order": "none"}, "notes_on_the_results": {"notes": ["Light that passes straight through the layers has indices of 2.124 and 2.235, which differ by 0.112.", "For a field straight across the layers the static permittivity is 4.78. Of the 4.91 that the ions add to the mean permittivity, 2.22 comes from the vibration at 654 cm⁻¹ (kinetic energy 79% O and 21% V) and 1.61 from that at 662 cm⁻¹ (79% O and 21% V). The lowest vibration that adds 0.1 or more is at 74 cm⁻¹ (95% O), and adds 0.14. The polar vibrations' mean frequency, weighted by what each adds and taken over inverse squares, is 333 cm⁻¹. That leaves out those under 74 cm⁻¹, which together add only 0.02.", "The lowest optical vibration's kinetic energy is 80% O and 20% V, and the highest one's 77% O and 23% V.", "The structure's symmetry forbids piezoelectricity.", "The remaining notes are on the crystal's structure and ground state.", "The crystal lies 63 meV per atom above another structure of this formula, one from our own calculations in space group P4/n.", "Another structure of this formula, a measured one (COD 2020756) in space group Pmmn, lies 49 meV per atom below the crystal."]}, "run_times": {"this_property": ["r²SCAN+rVV10 finite-difference Γ-point phonons with their ground state (14 atoms, 80 k-points): 90 s on 16 vCPUs (AMD EPYC).", "r²SCAN DFPT permittivity and Born charges with their ground state (14 atoms, 80 k-points, further k-points of its own for the field's response): 13 s on 16 vCPUs (AMD EPYC).", "Together these used 27 vCPU-minutes."]}}